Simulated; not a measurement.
{"formula": "V3TeBr4Cl3", "space_group": "P1", "property": "relaxed structure and formation energy", "method": {"name": "r²SCAN+U+rVV10 (U = 1 eV on V)", "program": "dft", "known_error": "On oxides and halides with a U in our tests, it missed measured formation enthalpies by 0.03 eV per atom and volumes by 2% on average. Its competing phases and elements may have used any of our builds. Put on one zero, their energies agreed within 0.13 meV per atom in nine of ten, but about one magnetic run in fifty ended in another state."}, "notes": ["A learned potential took the relaxation's first steps, and DFT finished it. No distortion of lower symmetry was looked for, except any that an order of spins or orbitals brings, so the crystal may be unstable against one.", "The values with spin–orbit coupling rest on a further run, with no atom moved and the spins started along c. All the others leave it out.", "The hull is built from a list of measured and predicted phases of these elements, in the same method. Most of those were relaxed by a learned potential and then loosely by DFT, which in a few left the potential's cell as it was.", "The energies of the metals with a U, and of O₂, F₂ and Cl₂, each have a shift that is fitted to measured formation enthalpies.", "A label such as V1 counts that element's sites, in the structure's order.", "Our list of phases has no other structure of this formula, so none was compared.", "In our tests on five chlorides and bromides, the gap in r²SCAN with a U was up to 1.5 eV too narrow.", "r²SCAN+U+rVV10 can choose the wrong magnetic order, or give one to a crystal that really has none.", "With a U, an order of the d orbitals can distort a crystal far more than it really does."], "caution": "Some of these results are doubtful; see the notes after them.", "structure": {"cell": {"a": 6.206, "b": 7.22, "c": 7.38, "alpha": 60.82, "beta": 88.8, "gamma": 89.53}, "sites": [["V", "1a", 0, 0, 0], ["V", "1a", 0.0019, 0.5332, 0.0004], ["V", "1a", 0.9934, 0.5165, 0.494], ["Te", "1a", 0.7112, 0.6727, 0.1749], ["Br", "1a", 0.247, 0.3473, 0.8307], ["Br", "1a", 0.7755, 0.6796, 0.6676], ["Br", "1a", 0.7757, 0.186, 0.151], ["Br", "1a", 0.7773, 0.1778, 0.6743], ["Cl", "1a", 0.2025, 0.8385, 0.3127], ["Cl", "1a", 0.2065, 0.3719, 0.3221], ["Cl", "1a", 0.223, 0.8431, 0.8466]], "relaxed_in": "r²SCAN+U+rVV10 (U = 1 eV on V)", "before_relaxation": {"source": "a calculated one, made by putting other elements into a structure from the Materials Project or the Crystallography Open Database and relaxing it with the learned potential PET-OMat", "space_group": "P3m1", "cell": {"a": 7.241, "c": 6.627}, "sites": [["V", "3d", 0.1505, 0.8495, 0], ["Te", "1a", 0, 0, 0.2852], ["Br", "1b", "1/3", "2/3", 0.7845], ["Br", "3d", 0.4976, 0.5024, 0.2022], ["Cl", "3d", 0.8446, 0.1554, 0.7892]]}}, "values": {"formation_energy_eV_per_atom": -1.073, "energy_above_hull_meV_per_atom": 137, "band_gap_eV": 0.77, "gap_is_direct": false, "least_direct_gap_eV": 0.81, "density_g_per_cm3": 4.06, "volume_Å3_per_atom": 26.24, "magnetic_order": "ferromagnetic", "kind_of_order_is_decided_in_this_method": true, "net_moment_μB_per_formula_unit": 6.0, "formation_energy_with_spin_orbit_eV_per_atom": -1.071, "band_gap_with_spin_orbit_eV": 0.74, "dimensions_of_bonding": 2, "is_polar": true, "nearest_neighbours_Å": {"V–Cl": 2.37, "V–Br": 2.5, "V–Te": 2.66}, "neighbours": {"V1, V2 and V3": "2 Cl at 2.37 to 2.45 Å, 3 Br at 2.50 to 2.71 Å and 1 Te at 2.66 to 2.73 Å [VCl₂Br₃Te octahedron, angles 84 to 97°]", "Te": "3 V (1 at 2.66 and 2 at 2.73 Å)", "Br1": "3 V (1 at 2.67, 1 at 2.68 and 1 at 2.71 Å)", "Br2, Br3 and Br4": "2 V at 2.50 to 2.60 Å (97 to 98° apart)", "Cl1, Cl2 and Cl3": "2 V at 2.37 to 2.45 Å (90 to 97° apart)"}, "shortest_distances_of_other_pairs_Å": {"V–V": 3.37}, "lowest_mixture_of_other_formulas": [{"formula": "VCl2", "space_group": "P-3m1", "share_of_atoms": 0.409, "formation_energy_eV_per_atom": -1.623, "structure_is_from": "the Materials Project"}, {"formula": "VBr3", "space_group": "P-1", "share_of_atoms": 0.364, "formation_energy_eV_per_atom": -1.048, "structure_is_by_analogy": true}, {"formula": "VBr2", "space_group": "P-3m1", "share_of_atoms": 0.136, "formation_energy_eV_per_atom": -1.209, "structure_is_from": "the Materials Project"}, {"formula": "Te", "share_of_atoms": 0.091}], "energy_above_that_mixture_meV_per_atom": 137}, "notes_on_the_results": {"notes": ["The crystal's relaxation began in space group P3m1 with 11 atoms in the primitive cell, and didn't keep that symmetry.", "Through its 1 Te, 3 Br and 2 Cl, each V shares edges with 4 V.", "The strongest bonds, judged by their lengths, form layers, and the shortest contact between those is Te–Cl at 3.66 Å.", "The formation energy is relative to V's fitted energy, trigonal Te, solid Br₂ and Cl₂'s fitted energy.", "Occupations of the d shells' natural orbitals, out of 1 for each spin, with U = 1 eV on V: V2, majority 0.99, 0.98, 0.51, 0.26, 0.22 and minority 0.24, 0.19, 0.07, 0.05 × 2; V3, majority 0.99, 0.98, 0.35, 0.34, 0.18 and minority 0.25, 0.23, 0.09, 0.05 × 2; V1, majority 0.99, 0.94, 0.36, 0.32, 0.19 and minority 0.26, 0.24, 0.09, 0.06 × 2.", "The electrons with a U may settle in several states, and this is the lowest that a search found in this cell. The orbitals with a U have less symmetry than the starting structure, and the atoms were free to follow.", "The band gap is indirect, from the zone-boundary point k = (0, 0, 0.5) to a point near k = (0, 0.41, 0.13). Both edges of the gap belong to the majority spin. The least direct gap within one spin lies at a point near k = (−0.01, 0.32, 0.56). Here k is in the reciprocal axes of the conventional cell."]}, "run_times": {"relaxation_and_ground_state": ["r²SCAN+U+rVV10 single point, 9 runs (11 atoms): from 11 s (48 k-points, light settings) to 35 s (48 k-points, spin-polarised, light settings) on 4 vCPUs (AMD EPYC), summing to 3.5 min.", "r²SCAN+U+rVV10 single point, 17 runs (spin-polarised): from 9 s (22 atoms, 12 k-points, light settings) to 43 s (22 atoms, 24 k-points, light settings) on 16 vCPUs (AMD EPYC), summing to 6.3 min.", "r²SCAN+U+rVV10 search for the lowest filling of the orbitals, 5 runs (spin-polarised, light settings): from 75 s (22 atoms, 4 k-points) to 2.6 min (11 atoms, 9 k-points) on 4 vCPUs, summing to 9.1 min.", "r²SCAN+U+rVV10 search for the lowest filling of the orbitals (22 atoms, 4 k-points, spin-polarised, light settings): 23 s on 16 vCPUs (Intel Xeon).", "r²SCAN+U+rVV10 relaxation, 9 runs (spin-polarised): from 31 s (11 atoms, 6×6×6 k-mesh, 2 steps) to 9.9 min (22 atoms, 108 k-points, 15 steps) on 16 vCPUs (AMD EPYC), summing to 17 min.", "r²SCAN+U+rVV10 relaxation, 14 runs (spin-polarised): from 28 s (11 atoms, 150 k-points, 2 steps) to 6.2 min (22 atoms, 32 k-points, 8 steps) on 16 vCPUs (Intel Xeon), summing to 42 min.", "r²SCAN+U+rVV10 single point, 40 runs (spin-polarised): from 11 s (11 atoms, 48 k-points, light settings) to 4.5 min (22 atoms, 108 k-points) on 16 vCPUs (Intel Xeon), summing to 32 min.", "r²SCAN+U+rVV10 single point, 2 runs (11 atoms): 22 s (48 k-points, light settings) and 76 s (36 k-points, spin-polarised) on 4 vCPUs (Intel Xeon).", "r²SCAN+U+rVV10 single point with band energies, 4 runs (11 atoms, spin-polarised): from 25 s (48 k-points, bands at 18 k-points) to 1.7 min (150 k-points, bands at 75 k-points) on 16 vCPUs (Intel Xeon), summing to 3.9 min.", "r²SCAN+U+rVV10+SOC single point with band energies (11 atoms, 48 k-points, bands at 18 k-points): 9.2 min on 16 vCPUs (Intel Xeon).", "Together these used 30 vCPU-hours."]}}